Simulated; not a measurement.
{"formula": "Ba3GeO5", "space_group": "P-43m", "property": "electronic permittivity and Born charges", "method": {"name": "HSE06 perturbation theory, with the ions held, on the structure from r²SCAN", "program": "dft", "known_error": "In our tests of HSE06 on 19 crystals without moments, the electronic permittivity was typically 2% from the measured one, and at worst 35% too low."}, "notes": ["The indices and the reflectance, at normal incidence, hold well below the gap and above the vibrations, and the polarisability is by Clausius and Mossotti's relation.", "Tensors have x along a and y in the plane of a and b, and a Born tensor is that of the atom at its site's listed position, with a row for each direction of the field. An element's sites are numbered in the structure's order.", "The structure's stability wasn't tested in HSE06.", "The remaining notes are on the crystal's structure and ground state.", "The gap in r²SCAN is typically 20 to 30% too narrow, by our tests."], "structure": {"cell": {"a": 5.57}, "sites": [["Ba", "3c", 0, 0.5, 0.5], ["Ge", "1a", 0, 0, 0], ["O", "1b", 0.5, 0.5, 0.5], ["O", "4e", 0.1828, 0.1828, 0.1828]], "relaxed_in": "r²SCAN", "starting_structure": "a calculated one from the Open Quantum Materials Database"}, "values": {"electronic_permittivity": 3.26, "refractive_index": 1.81, "principal_refractive_indices": [1.806, 1.806, 1.806], "birefringence": 0.0, "reflectance_below_the_gap": 0.082, "electronic_polarisability_Å3_per_formula_unit": 17.7, "electronic_permittivity_tensor": [[3.26, 0, 0], [0, 3.26, 0], [0, 0, 3.26]], "born_charges_e": [{"site": "Ba", "mean": 2.62, "tensor": [[2.93, 0, 0], [0, 2.46, 0], [0, 0, 2.46]]}, {"site": "Ge", "mean": 3.1}, {"site": "O1", "mean": -2.62}, {"site": "O2", "mean": -2.08, "tensor": [[-2.08, -0.32, -0.32], [-0.32, -2.08, -0.32], [-0.32, -0.32, -2.08]]}]}, "measured": ["Measured on Ba3GeO5 (tetragonal): refractive index 1.9 (at 589 nm, least principal value).", "Measured on Ba3GeO5 (tetragonal): refractive index 1.91 (at 589 nm, greatest principal value)."], "ground_state": {"method": "r²SCAN", "program": "dft", "energy_above_hull_meV_per_atom": 73, "magnetic_order": "none"}, "notes_on_the_results": {"notes": ["The remaining notes are on the crystal's structure and ground state.", "The crystal lies 73 meV per atom above another structure of this formula, one from the Materials Project in space group P4/ncc."]}, "run_times": {"this_property": ["HSE06 single point (9 atoms, 32 k-points): 31 s on 16 vCPUs (Intel Xeon).", "HSE06 DFPT permittivity and Born charges with their ground state (9 atoms, 32 k-points, further k-points of its own for the field's response): 23 s on 16 vCPUs (AMD EPYC).", "Together these used 14 vCPU-minutes."]}}